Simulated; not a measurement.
{"formula": "BaBi2B4O10", "space_group": "P2_1/c", "property": "point defect", "of": {"defect": "Pr on Bi's site", "site": ["Bi", "4e", 0.4834, 0.178, 0.6169]}, "method": {"name": "r²SCAN supercell at one k-point, searched from several starting structures in PBEsol, corrected for its size, and set against HSE06's band edges, with the 4f electrons of Pr held in the core, as many as Pr³⁺ has", "program": "VASP 6.6.1, with our DFT code for the band edges and the permittivity, and pydefect 0.10.1 for the correction", "known_error": "This sort of defect wasn't checked systematically, but donors' levels deeper than 0.1 eV were 0.4 eV from measured ones on average, and anion vacancies' 0.6 eV; any level at which the 4f shell of Pr gains or loses an electron is missing, and so is any charge that needs one, and localised holes were up to 0.8 eV too deep; formation energies were 0.5 eV off for Schottky and Frenkel pairs, nearly all in halides, and a like calculation of neutral oxygen vacancies was 0.8 eV off."}, "notes": ["The competing phases have Pr only as trivalent, so a real phase with another valence could raise the defect's least cost.", "The 4f electrons of Pr are held in the core, so any band edge, level or trapping that they would bring is left out.", "An electron that might trap itself beside it wasn't sought. Only the nearest neighbours are listed, so longer bonds may be left out. In such a compound of Bi, HSE06's gap may be too wide as well as too narrow, and the levels' depths err with it. The edges' error also passes into the formation energies of charged states, and of those with a shallow or localised carrier.", "The remaining notes are on the crystal's structure and ground state.", "With spin–orbit coupling a gap in r²SCAN is usually too narrow, so it needn't be nearer the real one than the gap without."], "caution": "Some of these results are doubtful; see the notes after them.", "values": {"host_band_gap_eV": 4.7, "stable_charges": [1, 0], "further_charges_may_be_stable": true, "transition_levels": [{"charges": "+1/0", "above_valence_band_eV": 0.82, "below_conduction_band_eV": 3.88, "kind": "hole localised at the defect"}], "formation_energy_with_fermi_level_at_valence_band_top_eV": {"+2": 0.15, "+1": -0.35, "0": 0.47}, "formation_energy_with_fermi_level_in_mid_gap_eV": 0.47, "growth_for_these_energies": {"favours_the_defect": "most", "chemical_potentials_from_elements_at_0_K_eV": {"Pr": -8.05, "Bi": -1.81}, "in_equilibrium_with": ["solid BaB₂O₄ from our own calculations", "solid PrBO₃ from the Materials Project"]}, "unpaired_electrons_outside_4f_shells": {"+1": 1, "0": 0}, "capture_of_a_carrier": {"charge_before": 1, "captures": "electron", "zero_phonon_line_eV": 3.88, "relaxation_energy_eV": 1.2, "mean_phonon_energy_meV": 73, "huang_rhys_factor": 16.4, "classical_barrier_to_nonradiative_capture_eV": 1.5, "emission_peak_if_radiative_eV": 2.68, "emission_width_at_300_K_eV": 0.74}}, "structure": {"cell": {"a": 10.173, "b": 6.392, "c": 12.491, "beta": 102.99}, "sites": [["Ba", "4e", 0.1276, 0.0936, 0.3765], ["Bi", "4e", 0.273, 0.6493, 0.6283], ["Bi", "4e", 0.4834, 0.178, 0.6169], ["B", "4e", 0.0063, 0.1094, 0.1048], ["B", "4e", 0.1971, 0.1292, 0.659], ["B", "4e", 0.2166, 0.5842, 0.3276], ["B", "4e", 0.3879, 0.2049, 0.8297], ["O", "4e", 0.0556, 0.5818, 0.6374], ["O", "4e", 0.0889, 0.2353, 0.5766], ["O", "4e", 0.1264, 0.6641, 0.3996], ["O", "4e", 0.1323, 0.0083, 0.73], ["O", "4e", 0.2733, 0.5024, 0.0966], ["O", "4e", 0.2874, 0.7272, 0.7982], ["O", "4e", 0.2889, 0.2124, 0.2257], ["O", "4e", 0.313, 0.0653, 0.8885], ["O", "4e", 0.4385, 0.124, 0.4054], ["O", "4e", 0.4959, 0.0965, 0.7901]], "relaxed_in": "r²SCAN", "starting_structure": "a calculated one from the Materials Project"}, "ground_state": {"method": "r²SCAN", "program": "our DFT code", "energy_above_hull_meV_per_atom": 0, "magnetic_order": "none"}, "notes_on_the_results": {"notes": ["Charges from +2 to −2 were calculated, in a supercell of 136 atoms whose images lie 12.0 Å apart. There, at one mean-value k-point, away from Γ, VASP relaxed 18 defect structures with PBEsol, and then, with r²SCAN, the best at each charge that the defect held. A relaxation stops, often at its first step in the second functional, once it is predicted to gain under 4 meV more in the first or 8 meV in the second, and that gain is counted. One that runs out of steps may have up to 50 meV left. The size correction (after Kumagai and Oba) uses a static permittivity of 11.1 to 16.0 by axis. Of two sites it is on the one that is lowest at a charge of 0, by 0.07 eV in PBEsol. Its other charges were started only there, and on another site its levels may differ.", "Aligned by the mean electrostatic potential, HSE06's valence-band top lies 0.59 eV below r²SCAN's, and its conduction-band bottom 0.22 eV above r²SCAN's, whose gap is 3.89 eV with the supercell's settings. These values leave out spin–orbit coupling, which narrows the ground state's gap by 0.41 eV. Unless it is said below, a deep level stays put while those edges move, so its depth changes by that edge's shift.", "At the level (+1/0) the hole is localised on a single O (one with 1 B, 1 Ba, 1 Bi and 1 Pr neighbours). Its energy is taken from the orbital that it empties, in the distorted cell with that orbital filled, since r²SCAN would spread it out, and moves with the valence-band top from r²SCAN to HSE06.", "At a charge of 0, it has 7 O at 2.34 to 2.63 Å, where Bi had 6 O at 2.13 to 2.73 Å. At a charge of −2, it has 7 O at 2.29 to 2.63 Å, where Bi had 6 O at 2.13 to 2.73 Å, and 2 Bi atoms have moved 0.6 to 0.7 Å off their sites. At a charge of +1 the defect has the localised hole. 65% of its orbital is on one O, with 22% on another O nearby. The first O's bond to B, of 1.43 Å, lengthens by 0.02 Å, its bond to Pr, of 2.34 Å, lengthens by 0.11 Å, its bond to Bi, of 2.51 Å, lengthens by 0.28 Å, and its bond to Ba, of 3.11 Å, lengthens by 0.21 Å. The O moves 0.22 Å relative to those neighbours.", "At a charge of +2 it or the atoms near it can rearrange, but the best such structure that was found misses being stable by 0.50 eV where it comes nearest: it has 7 O at 2.39 to 2.56 Å, where Bi had 6 O at 2.13 to 2.73 Å, and lies 0.3 Å off the site, and two O have formed a bond of 1.53 Å.", "At a charge of +1 the defect can capture an electron from the conduction-band bottom, which frees 3.88 eV. The atoms then move, by 4.0 amu^½ Å in mass-weighted distance, and give 1.20 eV to phonons, so the emission peaks at 2.68 eV. Of that relaxation, 0.29 eV is the correction for the cell's size, mostly for the ions' polarisation beyond it. The motion and its forces are only those within the cell. By the forces that set off that motion, the phonons' mean energy is 73 meV, and so the Huang–Rhys factor is 16. That makes the band 0.70 eV wide at half its height in the cold, and 0.74 eV at 300 K. The two states' parabolas cross 1.5 eV up, which is the classical barrier to capture without light. Any error in HSE06's gap passes into these energies. Stiff modes rule the phonons' mean energy, so the Huang–Rhys factor is a lower bound. This isn't the light of a transition within Pr's own d or f shells, which wasn't calculated. The electron is taken from its band's edge, though by this method it first traps itself in this crystal, by 0.56 eV, which would lower the zero-phonon line by as much. In our tests in GaN, this method's emission peaks were 0.15 to 0.9 eV too low.", "These further numbers aren't settled. With a calculated band mass of 3.2 free-electron masses, a hydrogen-like model would bind the hole at a charge of −1 by roughly 0.9 eV, though it doesn't hold for so tight an orbit.", "At a charge of −2, but for the move of the conduction-band bottom to HSE06's, electrons are bound hardly more deeply than in the perfect crystal, if at all, and may lie on the host. So that charge isn't counted. By this method a hole also traps itself in the perfect crystal, by 0.51 eV, so no more than the rest of its depth binds it to the defect. Whether a charge more negative than 0 is stable isn't known, since that turns on an energy that this method can't give.", "These numbers aren't settled, and are only for information. With the Fermi level at the valence-band top, the formation energy came out at 8.64 eV at a charge of −2. Counted from the valence-band top, the runs put the level (0/−2) at 4.09 eV.", "O₂ is taken as no richer than at 1000 K and 1 bar, and all else is at 0 K. With the Fermi level less than 0.35 eV above the valence-band top its energy is below zero, so it would form until it had pushed the Fermi level back.", "The remaining notes are on the crystal's structure and ground state.", "The ground state's band edges weren't searched for again with spin–orbit coupling, so its gap with that may be too wide.", "Without spin–orbit coupling, a wide gap in r²SCAN of an oxide of Bi is typically within about 10% of the measured edge of absorption."]}, "run_times": {"this_property": ["Our DFT code, r²SCAN single point (68 atoms, 18 k-points): 20 s on 16 vCPUs (AMD EPYC).", "Our DFT code, HSE06 single point with band energies (68 atoms, 12 k-points, bands at 2 k-points): 6.1 min on 32 vCPUs (AMD EPYC).", "Our DFT code, r²SCAN single point with band energies (68 atoms, 30 k-points, bands at 4 k-points): 18 s on 16 vCPUs (AMD EPYC).", "Our DFT code, r²SCAN DFPT Γ-point phonons, permittivity and Born charges with their ground state (68 atoms, 18 k-points, further k-points of its own for the field's response): 7.0 min on 16 vCPUs (AMD EPYC).", "pydefect, finite-size charge corrections, 28 runs: 2 to 15 s each on 4 vCPUs (AMD EPYC), summing to 2.4 min.", "Its runs, timed or not, include those on the perfect crystal, and any on an element, but not those behind its hull of competing phases."]}}